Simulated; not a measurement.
{"formula": "ZnCo3F8", "space_group": "C222", "property": "electronic permittivity and Born charges", "method": {"name": "HSE06 perturbation theory, with the ions held, on the structure from r²SCAN+U (U = 2.3 eV on Co), in its magnetic order and averaged over that order's domains", "program": "dft", "known_error": "In our tests of HSE06 on 15 magnetic insulators, beside four in which it gave no value or didn't finish, the electronic permittivity was typically 6% from the measured one, and no crystal's mean error was much over 10%, except in two compounds of Eu, whose values were 20 and 51% too high."}, "notes": ["The indices and the reflectance, at normal incidence, hold well below the gap and above the vibrations, and the polarisability is by Clausius and Mossotti's relation. A single permittivity is a mean over directions, and the single index and the reflectance follow from the mean electronic permittivity. The principal indices are listed lowest first, and the birefringence is their spread.", "Tensors have x along a and y in the plane of a and b, and a Born tensor is that of the atom at its site's listed position, with a row for each direction of the field. An element's sites are numbered in the structure's order.", "The structure's stability wasn't tested in HSE06.", "The remaining notes are on the crystal's structure and ground state.", "In our tests on five chlorides and bromides, the gap in r²SCAN with a U was up to 1.5 eV too narrow. We have tested no fluoride, whose gap may be several eV too narrow.", "r²SCAN+U can choose the wrong magnetic order, or give one to a crystal that really has none."], "caution": "The crystal's structure or ground state is in some doubt; see the notes after the results.", "structure": {"cell": {"a": 5.436, "b": 9.515, "c": 6.083}, "sites": [["Zn", "2a", 0, 0, 0], ["Co", "2d", 0, 0, 0.5], ["Co", "4k", 0.25, 0.25, 0.2487], ["F", "4g", 0, 0.215, 0], ["F", "4h", 0, 0.2145, 0.5], ["F", "8l", 0.2403, 0.0339, 0.2474]], "relaxed_in": "r²SCAN+U (U = 2.3 eV on Co)", "starting_structure": "a calculated one from the Alexandria database"}, "values": {"electronic_permittivity": 2.2, "refractive_index": 1.48, "principal_refractive_indices": [1.446, 1.488, 1.515], "birefringence": 0.069, "reflectance_below_the_gap": 0.038, "electronic_polarisability_Å3_per_formula_unit": 10.7, "electronic_permittivity_tensor": [[2.09, 0, 0], [0, 2.21, 0], [0, 0, 2.3]], "born_charges_e": [{"site": "Zn", "mean": 2.13, "tensor": [[1.72, 0, 0], [0, 2.22, 0], [0, 0, 2.44]]}, {"site": "Co1", "mean": 2.05, "tensor": [[1.67, 0, 0], [0, 2.22, 0], [0, 0, 2.24]]}, {"site": "Co2", "mean": 2.22, "tensor": [[2.15, 0.5, 0], [0.41, 2.19, 0], [0, 0, 2.32]]}, {"site": "F1", "mean": -1.11, "tensor": [[-1.05, 0, -0.52], [0, -1.05, 0], [-0.51, 0, -1.22]]}, {"site": "F2", "mean": -1.09, "tensor": [[-1.03, 0, 0.51], [0, -1.1, 0], [0.51, 0, -1.13]]}, {"site": "F3", "mean": -1.06, "tensor": [[-0.88, -0.17, 0.03], [-0.21, -1.13, 0], [-0.02, 0.02, -1.15]]}]}, "ground_state": {"method": "r²SCAN+U", "program": "dft", "energy_above_hull_meV_per_atom": 86, "magnetic_order": "ferrimagnetic", "kind_of_order_is_decided_in_this_method": false}, "notes_on_the_results": {"notes": ["The remaining notes are on the crystal's structure and ground state.", "The magnetic order is undecided, since the lowest states are too close to rank with confidence."]}, "run_times": {"this_property": ["HSE06 single point (12 atoms, 16 k-points, spin-polarised): 3.1 min on 16 vCPUs (Intel Xeon).", "HSE06 DFPT permittivity and Born charges with their ground state (12 atoms, 16 k-points, spin-polarised): 14 min on 16 vCPUs (Intel Xeon).", "Together these used 4.5 vCPU-hours."]}}